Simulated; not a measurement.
{"formula": "B2AsP", "space_group": "P-4m2", "property": "large polarons", "method": {"name": "r²SCAN, by Fröhlich's model and Feynman's solution of it, from the band masses, the Born charges and the vibrations at Γ", "program": "dft", "known_error": "In our tests on six simple semiconductors and halides, the electrons' coupling lay within 20% of the value that follows from measurements in five (listed by Devreese, arXiv:cond-mat/0004497) and was half of it in CuCl (whose measured phonon we took from memory), and holes, edges of d or f bands and compounds of Pb, Bi or Po weren't tested."}, "notes": ["Spin–orbit coupling is left out. Where an edge is made of the levels of As, other than s levels, it can change that carrier's mass severalfold, and the other values change with the mass.", "Masses are in electron masses, at the polar phonons' energy from each band edge, and α is the Fröhlich coupling. The model leaves out short-range forces, which can trap a carrier whatever its α.", "Here k is in the reciprocal vectors of the cell that is given.", "The remaining notes are on the crystal's structure and ground state.", "The gap in r²SCAN is typically 20 to 30% too narrow, by our tests."], "caution": "Some of these results are doubtful; see the notes after them.", "structure": {"cell": {"a": 3.293, "c": 4.661}, "sites": [["B", "2g", 0, 0.5, 0.2624], ["As", "1a", 0, 0, 0], ["P", "1c", 0.5, 0.5, 0.5]], "relaxed_in": "r²SCAN", "starting_structure": "a calculated one from the Alexandria database"}, "values": {"electron_frohlich_coupling": null, "electron_polaron_binding_meV": null, "electron_polaron_mass_m_e": null, "hole_frohlich_coupling": 0.007, "hole_polaron_binding_meV": 0.61, "hole_polaron_mass_m_e": 0.32, "mean_longitudinal_polar_phonon_meV": 87}, "ground_state": {"method": "r²SCAN", "program": "dft", "energy_above_hull_meV_per_atom": 29, "magnetic_order": "none"}, "notes_on_the_results": {"notes": ["ε∞ is 9.08 and ε₀ is 9.15, and 1/ε∞ − 1/ε₀, as a mean over directions, is 0.000938. The longitudinal polar modes that screen most lie at about 95 meV.", "Electrons, at a point near k = (0, 0, 0.22): the conductivity mass is 0.30, and α uses ⟨√m⟩² = 0.34. Summed over the polar modes, α is 0.01, and with a mean phonon of 87 meV the length √(ħ/2mω) is 11.3 Å. The polaron is bound by 0.60 meV, and its mass is 0.30. With the band's anisotropy, the coupling is taken to add to the polaron's mass as α = 0.01 would in a round band. By direction and band, the masses run from about 0.22 to 1.1 or more, so one mass stands for them only roughly. None of these numbers for the electrons counts as a value, since in r²SCAN another valley at M, or a flat stretch of the band, lies within 0.05 eV of their edge, and the model leaves that out.", "Holes, at Γ: the conductivity mass is 0.32, and α uses ⟨√m⟩² = 0.35, over 2 bands. Summed over the polar modes, α is 0.01, and with a mean phonon of 87 meV the length √(ħ/2mω) is 11.1 Å. The polaron is bound by 0.61 meV, and its mass is 0.32. By direction and band, the masses run from about 0.15 to 1.1 or more, so one mass stands for them only roughly.", "With so narrow a calculated gap, ε∞ and a light band's mass can be far off, and the polarons' values with them."]}, "run_times": {"this_property": ["r²SCAN DFPT Γ-point phonons, permittivity and Born charges with their ground state (4 atoms, 490 k-points, 1,690-point k-mesh for the density and further k-points of its own for the field's response): 53 s on 4 vCPUs (AMD EPYC).", "r²SCAN single point with band energies, 6 runs (4 atoms, 245 k-points): from 5 s (bands at 1 k-point) to 7 s (bands at 50 k-points) on 4 vCPUs (AMD EPYC), summing to 34 s.", "Together these used 5.8 vCPU-minutes."]}}